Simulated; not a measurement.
{"formula": "BaSrNb4O12", "space_group": "P4/mmm", "property": "infrared spectrum", "method": {"name": "r²SCAN, from the harmonic vibrations at Γ and the Born charges", "program": "dft", "known_error": "In our tests of r²SCAN on 200 measured infrared and Raman lines of 41 crystals, half of the frequencies were within 1.6% and nine in ten within 7%, soft ones worst, but no intensity was compared with a measurement."}, "notes": ["Only a few kinds of bond are examined in naming a mode's motion, so it may also stretch others.", "The lines are at their harmonic, transverse frequencies, and a negative one is imaginary. Stability away from Γ wasn't calculated. Intensities are areas, averaged over directions and for a mole of the formula as it's written. A relative one has the largest as 100, and is null where symmetry forbids the line. Brackets give the direction of the field that is absorbed. Only the main shares of the kinetic energy are given.", "The remaining notes are on the crystal's structure and ground state.", "The gap in r²SCAN is typically 20 to 30% too narrow, by our tests."], "caution": "Some of these results are doubtful; see the notes after them.", "values": {"infrared_active_lines": 16, "strongest_line_cm-1": null, "as_calculated_for_the_unstable_structure": {"strongest_line_cm-1": null, "its_intensity_km_per_mol": null, "total_intensity_km_per_mol": 52812, "highest_polar_longitudinal_frequency_cm-1": 855, "lines": [{"frequency_cm-1": -198, "symmetry": "Eu (⊥ c)", "relative_intensity": 100, "raman_active": false, "kinetic_energy": "O 67%, Nb 33%", "motion": "stretches Nb–O"}, {"frequency_cm-1": -196, "symmetry": "A2u (∥ c)", "relative_intensity": 50, "raman_active": false, "kinetic_energy": "O 67%, Nb 33%", "motion": "stretches Nb–O"}, {"frequency_cm-1": -139, "symmetry": "Eg", "relative_intensity": null, "raman_active": true, "kinetic_energy": "Nb 73%, O 27%", "motion": "stretches Nb–O"}, {"frequency_cm-1": -100, "symmetry": "B2u", "relative_intensity": null, "raman_active": false, "kinetic_energy": "Nb 99%"}, {"frequency_cm-1": 83, "symmetry": "Eu (⊥ c)", "relative_intensity": 0, "raman_active": false, "kinetic_energy": "O 85%"}, {"frequency_cm-1": 94, "symmetry": "B1u", "relative_intensity": null, "raman_active": false, "kinetic_energy": "O 100%"}, {"frequency_cm-1": 103, "symmetry": "Eu (⊥ c)", "relative_intensity": 0, "raman_active": false, "kinetic_energy": "Sr 56%, Ba 25%, O 15%"}, {"frequency_cm-1": 114, "symmetry": "B2g", "relative_intensity": null, "raman_active": true, "kinetic_energy": "O 100%"}, {"frequency_cm-1": 131, "symmetry": "A2u (∥ c)", "relative_intensity": 0, "raman_active": false, "kinetic_energy": "Sr 84%"}, {"frequency_cm-1": 135, "symmetry": "Eg", "relative_intensity": null, "raman_active": true, "kinetic_energy": "O 73%, Nb 27%"}, {"frequency_cm-1": 140, "symmetry": "Eu (⊥ c)", "relative_intensity": 0, "raman_active": false, "kinetic_energy": "Ba 51%, Nb 20%, Sr 19%"}, {"frequency_cm-1": 143, "symmetry": "A2u (∥ c)", "relative_intensity": 0, "raman_active": false, "kinetic_energy": "Ba 71%, Nb 16%"}, {"frequency_cm-1": 227, "symmetry": "Eu (⊥ c)", "relative_intensity": 0, "raman_active": false, "kinetic_energy": "O 98%"}, {"frequency_cm-1": 230, "symmetry": "B1u", "relative_intensity": null, "raman_active": false, "kinetic_energy": "O 100%"}, {"frequency_cm-1": 253, "symmetry": "A1g", "relative_intensity": null, "raman_active": true, "kinetic_energy": "O 52%, Nb 48%"}, {"frequency_cm-1": 254, "symmetry": "Eu (⊥ c)", "relative_intensity": 0, "raman_active": false, "kinetic_energy": "O 74%, Nb 24%"}, {"frequency_cm-1": 260, "symmetry": "B2g", "relative_intensity": null, "raman_active": true, "kinetic_energy": "O 100%"}, {"frequency_cm-1": 316, "symmetry": "Eg", "relative_intensity": null, "raman_active": true, "kinetic_energy": "O 99%"}, {"frequency_cm-1": 317, "symmetry": "Eu (⊥ c)", "relative_intensity": 0, "raman_active": false, "kinetic_energy": "O 100%"}, {"frequency_cm-1": 357, "symmetry": "Eg", "relative_intensity": null, "raman_active": true, "kinetic_energy": "Nb 98%"}, {"frequency_cm-1": 358, "symmetry": "B1g", "relative_intensity": null, "raman_active": true, "kinetic_energy": "Nb 100%"}, {"frequency_cm-1": 398, "symmetry": "Eu (⊥ c)", "relative_intensity": 0, "raman_active": false, "kinetic_energy": "Nb 64%, O 34%"}, {"frequency_cm-1": 400, "symmetry": "B2u", "relative_intensity": null, "raman_active": false, "kinetic_energy": "O 99%", "motion": "stretches Nb–O"}, {"frequency_cm-1": 418, "symmetry": "A2u (∥ c)", "relative_intensity": 0, "raman_active": false, "kinetic_energy": "O 100%"}, {"frequency_cm-1": 420, "symmetry": "Eu (⊥ c)", "relative_intensity": 0, "raman_active": false, "kinetic_energy": "O 93%"}, {"frequency_cm-1": 429, "symmetry": "A1g", "relative_intensity": null, "raman_active": true, "kinetic_energy": "O 87%"}, {"frequency_cm-1": 466, "symmetry": "Eg", "relative_intensity": null, "raman_active": true, "kinetic_energy": "O 99%", "motion": "stretches Nb–O"}, {"frequency_cm-1": 470, "symmetry": "A1g", "relative_intensity": null, "raman_active": true, "kinetic_energy": "O 61%, Nb 39%"}, {"frequency_cm-1": 471, "symmetry": "A1u", "relative_intensity": null, "raman_active": false, "kinetic_energy": "O 100%", "motion": "stretches Nb–O"}, {"frequency_cm-1": 476, "symmetry": "B2u", "relative_intensity": null, "raman_active": false, "kinetic_energy": "O 100%", "motion": "stretches Nb–O"}, {"frequency_cm-1": 499, "symmetry": "A2u (∥ c)", "relative_intensity": 13, "raman_active": false, "kinetic_energy": "O 100%", "motion": "stretches Nb–O"}, {"frequency_cm-1": 502, "symmetry": "Eu (⊥ c)", "relative_intensity": 27, "raman_active": false, "kinetic_energy": "O 99%", "motion": "stretches Nb–O"}, {"frequency_cm-1": 515, "symmetry": "A2g", "relative_intensity": null, "raman_active": false, "kinetic_energy": "O 100%", "motion": "stretches Nb–O"}, {"frequency_cm-1": 834, "symmetry": "A2u (∥ c)", "relative_intensity": 0, "raman_active": false, "kinetic_energy": "O 100%", "motion": "stretches Nb–O"}, {"frequency_cm-1": 880, "symmetry": "B1g", "relative_intensity": null, "raman_active": true, "kinetic_energy": "O 100%", "motion": "stretches Nb–O"}, {"frequency_cm-1": 916, "symmetry": "B2u", "relative_intensity": null, "raman_active": false, "kinetic_energy": "O 100%", "motion": "stretches Nb–O"}]}}, "structure": {"cell": {"a": 5.622, "c": 7.949}, "sites": [["Ba", "1a", 0, 0, 0], ["Sr", "1d", 0.5, 0.5, 0.5], ["Nb", "4i", 0, 0.5, 0.252], ["O", "2e", 0, 0.5, 0.5], ["O", "2f", 0, 0.5, 0], ["O", "8r", 0.2518, 0.2518, 0.2546]], "relaxed_in": "r²SCAN", "starting_structure": "a calculated one from the Materials Project"}, "ground_state": {"method": "r²SCAN", "program": "dft", "energy_above_hull_meV_per_atom": 86, "magnetic_order": "none"}, "notes_on_the_results": {"notes": ["By symmetry, the optical modes are 3A1g + 2B1g + 2B2g + 5Eg, seen in Raman spectra alone; 6A2u + 10Eu, seen in infrared spectra alone; and A1u + A2g + 2B1u + 4B2u, seen in neither.", "The mode at 198i cm⁻¹ would give the strongest line if its frequency were real. No line or strength counts as a value, since the structure is unstable.", "The Born charges, as means over directions and each element's atoms, are 2.66 for Ba, 2.49 for Sr, 9.32 for Nb and −3.54 for O. A line's dipole needn't follow from the mean Born charges, since their principal values run from −7.22 to −1.43 for O.", "An imaginary frequency means that in r²SCAN the crystal would distort along that vibration. Moving the atoms along the vibration at 198i cm⁻¹ would lower the space group to Amm2 or Pmm2, or further, depending on how its components are combined."]}, "run_times": {"this_property": ["r²SCAN DFPT Γ-point phonons, permittivity and Born charges with their ground state (18 atoms, 64 k-points, further k-points of its own for the field's response): 70 s on 16 vCPUs (Intel Xeon)."]}}